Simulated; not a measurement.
{"formula": "CrTcO4Cl", "space_group": "P-1", "property": "refractive index and optical absorption", "method": {"name": "r²SCAN+U by independent particles, moved to HSE06's gap, without excitons, local fields, phonons or spin–orbit coupling", "program": "dft", "known_error": "We have no test on magnets, and in our tests on 54 other crystals with direct gaps over 1.2 eV, it missed the refractive index measured below the gap by 3% on average."}, "notes": ["HSE06 can hold up moments and open a false gap in a compound that is really a metal, as many with one d electron or a mixed valence are.", "The onsets share the error of HSE06's gap. In our tests on 44 magnetic insulators of 3d metals, HSE06 missed the measured gap, mostly an edge of absorption, by 0.7 eV on average, and was usually too wide.", "The remaining notes are on the crystal's structure and ground state.", "r²SCAN+U can choose the wrong magnetic order, or give one to a crystal that really has none."], "caution": "Some of these results are doubtful; see the notes after them.", "structure": {"cell": {"a": 5.279, "b": 5.604, "c": 8.094, "alpha": 105.69, "beta": 98.99, "gamma": 105.11}, "sites": [["Cr", "2i", 0.0726, 0.1989, 0.2229], ["Tc", "2i", 0.3017, 0.3457, 0.6707], ["O", "2i", 0.0709, 0.5233, 0.678], ["O", "2i", 0.2106, 0.0586, 0.7254], ["O", "2i", 0.3171, 0.2421, 0.4457], ["O", "2i", 0.3865, 0.4456, 0.1873], ["Cl", "2i", 0.1967, 0.8519, 0.0582]], "relaxed_in": "r²SCAN+U (U = 1 eV on Cr)", "starting_structure": "a calculated one from the Alexandria database"}, "values": {"refractive_index_at_long_wavelengths": 2.39, "electronic_permittivity": 5.73, "refractive_index_at_589_nm": 2.95, "refractive_index_at_589_nm_by_polarisation": {"at 27° from c": 2.57, "at 6° from b": 2.82, "at 33° from a": 3.42}, "birefringence_at_long_wavelengths": 0.19, "birefringence_at_589_nm": 0.852, "abbe_number": null, "onset_of_direct_absorption_at_1_per_μm_eV": 1.89, "onset_above_band_gap_eV": 0.13, "onset_of_direct_absorption_at_10_per_μm_eV": 2.12, "direct_absorption_at_589_nm_per_μm": 8.9, "efficiency_of_an_ideal_solar_cell_0.5_μm_thick_by_direct_absorption_percent": 23.1}, "ground_state": {"method": "r²SCAN+U", "program": "dft", "energy_above_hull_meV_per_atom": 78, "magnetic_order": "antiferromagnetic"}, "notes_on_the_results": {"notes": ["Every transition is moved up by 1.23 eV, which makes the least direct gap 1.89 eV, as in HSE06. The band gap in HSE06 is 1.76 eV, and without phonons nothing is absorbed between the two.", "The transition across r²SCAN+U's least direct gap is weak: its Kane energy 2|p|²/m is 0.02 eV, as a mean over polarisations. No transition at that point up to 3.0 eV higher has a mean Kane energy of 1 eV.", "The polarisations' onsets lie close together: their spread, from where one reaches 1 per μm to where all do, is 0.04 eV.", "Up to 9 eV, the mean ε₂, smoothed by 0.1 eV, has peaks of 3.8 at 2.5 eV, 3.8 at 4.3 eV and 6.2 at 5.7 eV.", "Light of 589 nm lies above the direct gap, so the index there is the real part of a complex one, which we haven't tested and which can change fast with the wavelength. The mean index doesn't rise from 656 nm to 486, where it is 3.00 and 2.36, so it has no Abbe number.", "Sunlight (AM1.5G) offers 20.7 mA/cm² above the band gap of 1.76 eV, of which a film 500 nm thick on a mirror, with no reflection at its front, absorbs 17.2 by direct transitions. With only the radiative loss of a perfect absorber with that gap, a film's efficiency would be 23.1%. That is as uncertain as the absorption near the edge.", "The shift exceeds the gap that it corrects, so the strength of the absorption near the edge is uncertain. Where that absorption is strong, the index is uncertain too, even at long wavelengths. In a magnet one shift for all transitions is crude, and those within an ion's own shell, which colour many such crystals, are missing.", "The remaining notes are on the crystal's structure and ground state.", "The crystal's relaxation began in space group C2/m with 14 atoms in the primitive cell, and didn't keep that symmetry.", "The crystal has moments on Tc, which has no U, and in our tests on such compounds the gap in r²SCAN+U was typically a third of HSE06's."]}, "run_times": {"this_property": ["HSE06 single point with band energies (28 atoms, 24 k-points, bands at 5 k-points, spin-polarised): 50 s on 32 vCPUs (Intel Xeon).", "r²SCAN+U single point with independent-particle optics (28 atoms, 216 k-points, 108-point k-mesh for the optics, 250 bands, k·p interpolation between the k-points, spin-polarised): 3.2 min on 16 vCPUs (Intel Xeon).", "r²SCAN+U single point with independent-particle optics (28 atoms, 216 k-points, 1 k-point for the optics, 77 empty bands, spin-polarised): 2.3 min on 16 vCPUs (AMD EPYC).", "Together these used 1.9 vCPU-hours."]}}